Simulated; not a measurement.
{"series": "dissociative adsorption, as a guest atom changes (reaction: SiHCl₃(g) → SiHCl₂* + Cl*; crystal: Si; face: (001)-2×1; cover of the other sites: H; at the two atoms of one dimer (bare Si and bare Si))", "what_changes": "a guest atom", "about": "These values are gathered from the members' own records, and the series may have further members that aren't given here. A pair of members is compared in the methods that have both. The methods disagree on it if two put it in opposite orders, each by more than any stated margin, and it's otherwise too close to tell if one is within that margin. Signs are counted likewise. A percentage is null where the mean size is within the margin. Agreement between methods doesn't show that they're right.", "quantities": [{"quantity": "the barrier from the lowest earlier minimum on the surface to the saddle, in eV", "methods_and_checks": [{"for": ["none", "with one C atom in the nearest like top site that isn't bonded to the site", "with one C atom just under the site", "with one Ge atom in the nearest like top site that isn't bonded to the site"], "about": "Plane-wave PAW DFT on slabs in the DFT code, with no zero-point terms. A learned potential proposed the structures, r²SCAN+rVV10 converged them, and any other method is a single point on those. This sort of step missed our check against measurements. Against 3 measured activation energies of hydrides' and HCl's sticking on Si(001) and Ge(001), with zero-point terms added and the lowest of our mechanisms for each, r²SCAN+rVV10 was off by 0.33 eV on average (98% of their mean size), and too low in each. On the same structures the error was 0.26 eV (77%) in HSE06-D3(BJ), 0.21 eV (62%) in rev-vdW-DF2, 0.19 eV (57%) in RPBE. An apparent activation energy of sticking is only a rough measure of the saddle's energy from the gas. RPBE has no dispersion term, so can put a state that dispersion binds, as it does a large adsorbed molecule, far too high. The methods' agreement is therefore also counted without it. A value “on a cluster” is a hybrid's on the slab, corrected to the named method on a cluster that is cut from it, and so isn't independent of that hybrid's."}, {"for": ["with one As atom in the nearest like top site that isn't bonded to the site", "with one As atom just under the site", "with one Ga atom in the nearest like top site that isn't bonded to the site", "with one Ga atom just under the site", "with one Ge atom just under the site", "with one P atom in the nearest like top site that isn't bonded to the site", "with one P atom just under the site", "with one Sb atom in the nearest like top site that isn't bonded to the site", "with one Sb atom just under the site", "with one Sn atom in the nearest like top site that isn't bonded to the site", "with one Sn atom just under the site"], "about": "Plane-wave PAW DFT on slabs in the DFT code, with no zero-point terms. A learned potential proposed the structures, r²SCAN+rVV10 converged them, and any other method is a single point on those. This sort of step missed our check against measurements. Against 3 measured activation energies of hydrides' and HCl's sticking on Si(001) and Ge(001), with zero-point terms added and the lowest of our mechanisms for each, r²SCAN+rVV10 was off by 0.33 eV on average (98% of their mean size), and too low in each. On the same structures the error was 0.26 eV (77%) in HSE06-D3(BJ), 0.21 eV (62%) in rev-vdW-DF2, 0.19 eV (57%) in RPBE. An apparent activation energy of sticking is only a rough measure of the saddle's energy from the gas. RPBE has no dispersion term, so can put a state that dispersion binds, as it does a large adsorbed molecule, far too high. The methods' agreement is therefore also counted without it."}], "members": [{"member": "none", "r²SCAN+rVV10": 0.18, "HSE06-D3(BJ)": 0.14, "rev-vdW-DF2": 0.19, "RPBE": 0.27, "ωB97M-V on a cluster": 0.2}, {"member": "with one As atom in the nearest like top site that isn't bonded to the site", "r²SCAN+rVV10": 0.19, "HSE06-D3(BJ)": 0.14, "rev-vdW-DF2": 0.2, "RPBE": 0.3}, {"member": "with one As atom just under the site", "r²SCAN+rVV10": 0.26, "HSE06-D3(BJ)": 0.27, "rev-vdW-DF2": 0.28, "RPBE": 0.51}, {"member": "with one C atom in the nearest like top site that isn't bonded to the site", "r²SCAN+rVV10": 0.26, "HSE06-D3(BJ)": 0.26, "rev-vdW-DF2": 0.27, "RPBE": 0.13, "ωB97M-V on a cluster": 0.3}, {"member": "with one C atom just under the site", "r²SCAN+rVV10": 0.16, "HSE06-D3(BJ)": 0.09, "rev-vdW-DF2": 0.18, "RPBE": 0.26, "ωB97M-V on a cluster": 0.18}, {"member": "with one Ga atom in the nearest like top site that isn't bonded to the site", "r²SCAN+rVV10": 0.25, "HSE06-D3(BJ)": 0.22, "rev-vdW-DF2": 0.23, "RPBE": 0.23}, {"member": "with one Ga atom just under the site", "r²SCAN+rVV10": 0.48, "HSE06-D3(BJ)": 0.55, "rev-vdW-DF2": 0.42, "RPBE": 0.46}, {"member": "with one Ge atom in the nearest like top site that isn't bonded to the site", "r²SCAN+rVV10": 0.18, "HSE06-D3(BJ)": 0.14, "rev-vdW-DF2": 0.19, "RPBE": 0.29, "ωB97M-V on a cluster": 0.21}, {"member": "with one Ge atom just under the site", "r²SCAN+rVV10": 0.17, "HSE06-D3(BJ)": 0.13, "rev-vdW-DF2": 0.19, "RPBE": 0.27, "ωB97M-V": 0.19}, {"member": "with one P atom in the nearest like top site that isn't bonded to the site", "r²SCAN+rVV10": 0.18, "HSE06-D3(BJ)": 0.14, "rev-vdW-DF2": 0.19, "RPBE": 0.29}, {"member": "with one P atom just under the site", "note": "Its own record lists a doubt.", "r²SCAN+rVV10": 0.26, "HSE06-D3(BJ)": 0.27, "rev-vdW-DF2": 0.27, "RPBE": 0.53}, {"member": "with one Sb atom in the nearest like top site that isn't bonded to the site", "r²SCAN+rVV10": 0.18, "HSE06-D3(BJ)": 0.13, "rev-vdW-DF2": 0.2, "RPBE": 0.29}, {"member": "with one Sb atom just under the site", "note": "Its own record lists a doubt.", "r²SCAN+rVV10": 0.31, "HSE06-D3(BJ)": 0.29, "rev-vdW-DF2": 0.31, "RPBE": 0.34}, {"member": "with one Sn atom in the nearest like top site that isn't bonded to the site", "r²SCAN+rVV10": 0.17, "HSE06-D3(BJ)": 0.12, "rev-vdW-DF2": 0.18, "RPBE": 0.3}, {"member": "with one Sn atom just under the site", "r²SCAN+rVV10": 0.19, "HSE06-D3(BJ)": 0.15, "rev-vdW-DF2": 0.2, "RPBE": 0.27}], "agreement": {"margin": 0.03, "all methods but RPBE and ωB97M-V on a cluster": {"on_each_member's_sign": {"agree": 15, "disagree": 0}, "on_each_pair's_order": {"agree": 57, "disagree": 0, "too_close_to_tell": 48}}, "all methods": {"on_each_member's_sign": {"agree": 15, "disagree": 0}, "on_each_pair's_order": {"agree": 40, "disagree": 22, "too_close_to_tell": 43}}, "HSE06-D3(BJ) against r²SCAN+rVV10": {"on_each_member's_sign": {"agree": 15, "disagree": 0}, "on_each_pair's_order": {"agree": 60, "disagree": 0, "too_close_to_tell": 45}, "mean_difference": -0.0253, "mean_absolute_difference_as_percent_of_the_mean_size": 16.4, "mean_absolute_difference_in_changes_between_members_as_percent_of_their_mean_size": 45.3}, "rev-vdW-DF2 against r²SCAN+rVV10": {"on_each_member's_sign": {"agree": 15, "disagree": 0}, "on_each_pair's_order": {"agree": 59, "disagree": 0, "too_close_to_tell": 46}, "mean_difference": 0.00533, "mean_absolute_difference_as_percent_of_the_mean_size": 7.0, "mean_absolute_difference_in_changes_between_members_as_percent_of_their_mean_size": 22.2}, "RPBE against r²SCAN+rVV10": {"on_each_member's_sign": {"agree": 15, "disagree": 0}, "on_each_pair's_order": {"agree": 41, "disagree": 21, "too_close_to_tell": 43}, "mean_difference": 0.088, "mean_absolute_difference_as_percent_of_the_mean_size": 48.5, "mean_absolute_difference_in_changes_between_members_as_percent_of_their_mean_size": 132.8}, "ωB97M-V on a cluster against r²SCAN+rVV10": {"on_each_member's_sign": {"agree": 4, "disagree": 0}, "on_each_pair's_order": {"agree": 3, "disagree": 0, "too_close_to_tell": 3}, "mean_difference": 0.0275, "mean_absolute_difference_as_percent_of_the_mean_size": 14.1, "mean_absolute_difference_in_changes_between_members_as_percent_of_their_mean_size": 23.3}}}, {"quantity": "the largest rise on the whole way from the reactants to the products, any desorption included, in eV", "methods_and_checks": [{"for": ["none", "with one C atom in the nearest like top site that isn't bonded to the site", "with one C atom just under the site", "with one Ge atom in the nearest like top site that isn't bonded to the site"], "about": "Plane-wave PAW DFT on slabs in the DFT code, with no zero-point terms. A learned potential proposed the structures, r²SCAN+rVV10 converged them, and any other method is a single point on those. This sort of step missed our check against measurements. Against 3 measured activation energies of hydrides' and HCl's sticking on Si(001) and Ge(001), with zero-point terms added and the lowest of our mechanisms for each, r²SCAN+rVV10 was off by 0.33 eV on average (98% of their mean size), and too low in each. On the same structures the error was 0.26 eV (77%) in HSE06-D3(BJ), 0.21 eV (62%) in rev-vdW-DF2, 0.19 eV (57%) in RPBE. An apparent activation energy of sticking is only a rough measure of the saddle's energy from the gas. RPBE has no dispersion term, so can put a state that dispersion binds, as it does a large adsorbed molecule, far too high. The methods' agreement is therefore also counted without it. A value “on a cluster” is a hybrid's on the slab, corrected to the named method on a cluster that is cut from it, and so isn't independent of that hybrid's."}, {"for": ["with one As atom in the nearest like top site that isn't bonded to the site", "with one As atom just under the site", "with one Ga atom in the nearest like top site that isn't bonded to the site", "with one Ga atom just under the site", "with one Ge atom just under the site", "with one P atom in the nearest like top site that isn't bonded to the site", "with one P atom just under the site", "with one Sb atom in the nearest like top site that isn't bonded to the site", "with one Sb atom just under the site", "with one Sn atom in the nearest like top site that isn't bonded to the site", "with one Sn atom just under the site"], "about": "Plane-wave PAW DFT on slabs in the DFT code, with no zero-point terms. A learned potential proposed the structures, r²SCAN+rVV10 converged them, and any other method is a single point on those. This sort of step missed our check against measurements. Against 3 measured activation energies of hydrides' and HCl's sticking on Si(001) and Ge(001), with zero-point terms added and the lowest of our mechanisms for each, r²SCAN+rVV10 was off by 0.33 eV on average (98% of their mean size), and too low in each. On the same structures the error was 0.26 eV (77%) in HSE06-D3(BJ), 0.21 eV (62%) in rev-vdW-DF2, 0.19 eV (57%) in RPBE. An apparent activation energy of sticking is only a rough measure of the saddle's energy from the gas. RPBE has no dispersion term, so can put a state that dispersion binds, as it does a large adsorbed molecule, far too high. The methods' agreement is therefore also counted without it."}], "members": [{"member": "none", "r²SCAN+rVV10": 0.18, "HSE06-D3(BJ)": 0.14, "rev-vdW-DF2": 0.19, "RPBE": 0.43, "ωB97M-V on a cluster": 0.2}, {"member": "with one As atom in the nearest like top site that isn't bonded to the site", "r²SCAN+rVV10": 0.19, "HSE06-D3(BJ)": 0.14, "rev-vdW-DF2": 0.2, "RPBE": 0.42}, {"member": "with one As atom just under the site", "r²SCAN+rVV10": 0.26, "HSE06-D3(BJ)": 0.27, "rev-vdW-DF2": 0.28, "RPBE": 0.78}, {"member": "with one C atom in the nearest like top site that isn't bonded to the site", "r²SCAN+rVV10": 0.26, "HSE06-D3(BJ)": 0.26, "rev-vdW-DF2": 0.27, "RPBE": 0.41, "ωB97M-V on a cluster": 0.3}, {"member": "with one C atom just under the site", "r²SCAN+rVV10": 0.16, "HSE06-D3(BJ)": 0.09, "rev-vdW-DF2": 0.18, "RPBE": 0.46, "ωB97M-V on a cluster": 0.18}, {"member": "with one Ga atom in the nearest like top site that isn't bonded to the site", "r²SCAN+rVV10": 0.25, "HSE06-D3(BJ)": 0.22, "rev-vdW-DF2": 0.23, "RPBE": 0.41}, {"member": "with one Ga atom just under the site", "r²SCAN+rVV10": 0.48, "HSE06-D3(BJ)": 0.55, "rev-vdW-DF2": 0.42, "RPBE": 0.73}, {"member": "with one Ge atom in the nearest like top site that isn't bonded to the site", "r²SCAN+rVV10": 0.18, "HSE06-D3(BJ)": 0.14, "rev-vdW-DF2": 0.19, "RPBE": 0.43, "ωB97M-V on a cluster": 0.21}, {"member": "with one Ge atom just under the site", "r²SCAN+rVV10": 0.17, "HSE06-D3(BJ)": 0.13, "rev-vdW-DF2": 0.19, "RPBE": 0.44, "ωB97M-V": 0.19}, {"member": "with one P atom in the nearest like top site that isn't bonded to the site", "r²SCAN+rVV10": 0.18, "HSE06-D3(BJ)": 0.14, "rev-vdW-DF2": 0.19, "RPBE": 0.4}, {"member": "with one P atom just under the site", "note": "Its own record lists a doubt.", "r²SCAN+rVV10": 0.26, "HSE06-D3(BJ)": 0.27, "rev-vdW-DF2": 0.27, "RPBE": 0.8}, {"member": "with one Sb atom in the nearest like top site that isn't bonded to the site", "r²SCAN+rVV10": 0.18, "HSE06-D3(BJ)": 0.13, "rev-vdW-DF2": 0.2, "RPBE": 0.42}, {"member": "with one Sb atom just under the site", "note": "Its own record lists a doubt.", "r²SCAN+rVV10": 0.31, "HSE06-D3(BJ)": 0.29, "rev-vdW-DF2": 0.31, "RPBE": 0.6}, {"member": "with one Sn atom in the nearest like top site that isn't bonded to the site", "r²SCAN+rVV10": 0.17, "HSE06-D3(BJ)": 0.12, "rev-vdW-DF2": 0.18, "RPBE": 0.45}, {"member": "with one Sn atom just under the site", "r²SCAN+rVV10": 0.19, "HSE06-D3(BJ)": 0.15, "rev-vdW-DF2": 0.2, "RPBE": 0.44}], "agreement": {"margin": 0.03, "all methods but RPBE and ωB97M-V on a cluster": {"on_each_member's_sign": {"agree": 15, "disagree": 0}, "on_each_pair's_order": {"agree": 57, "disagree": 0, "too_close_to_tell": 48}}, "all methods": {"on_each_member's_sign": {"agree": 15, "disagree": 0}, "on_each_pair's_order": {"agree": 40, "disagree": 11, "too_close_to_tell": 54}}, "HSE06-D3(BJ) against r²SCAN+rVV10": {"on_each_member's_sign": {"agree": 15, "disagree": 0}, "on_each_pair's_order": {"agree": 60, "disagree": 0, "too_close_to_tell": 45}, "mean_difference": -0.0253, "mean_absolute_difference_as_percent_of_the_mean_size": 16.4, "mean_absolute_difference_in_changes_between_members_as_percent_of_their_mean_size": 45.3}, "rev-vdW-DF2 against r²SCAN+rVV10": {"on_each_member's_sign": {"agree": 15, "disagree": 0}, "on_each_pair's_order": {"agree": 59, "disagree": 0, "too_close_to_tell": 46}, "mean_difference": 0.00533, "mean_absolute_difference_as_percent_of_the_mean_size": 7.0, "mean_absolute_difference_in_changes_between_members_as_percent_of_their_mean_size": 22.2}, "RPBE against r²SCAN+rVV10": {"on_each_member's_sign": {"agree": 15, "disagree": 0}, "on_each_pair's_order": {"agree": 41, "disagree": 8, "too_close_to_tell": 56}, "mean_difference": 0.28, "mean_absolute_difference_as_percent_of_the_mean_size": 122.8, "mean_absolute_difference_in_changes_between_members_as_percent_of_their_mean_size": 134.2}, "ωB97M-V on a cluster against r²SCAN+rVV10": {"on_each_member's_sign": {"agree": 4, "disagree": 0}, "on_each_pair's_order": {"agree": 3, "disagree": 0, "too_close_to_tell": 3}, "mean_difference": 0.0275, "mean_absolute_difference_as_percent_of_the_mean_size": 14.1, "mean_absolute_difference_in_changes_between_members_as_percent_of_their_mean_size": 23.3}}}, {"quantity": "the saddle's energy from the gas, in eV", "methods_and_checks": [{"for": ["none", "with one C atom in the nearest like top site that isn't bonded to the site", "with one C atom just under the site", "with one Ge atom in the nearest like top site that isn't bonded to the site"], "about": "Plane-wave PAW DFT on slabs in the DFT code, with no zero-point terms. A learned potential proposed the structures, r²SCAN+rVV10 converged them, and any other method is a single point on those. This sort of step missed our check against measurements. Against 3 measured activation energies of hydrides' and HCl's sticking on Si(001) and Ge(001), with zero-point terms added and the lowest of our mechanisms for each, r²SCAN+rVV10 was off by 0.33 eV on average (98% of their mean size), and too low in each. On the same structures the error was 0.26 eV (77%) in HSE06-D3(BJ), 0.21 eV (62%) in rev-vdW-DF2, 0.19 eV (57%) in RPBE. An apparent activation energy of sticking is only a rough measure of the saddle's energy from the gas. RPBE has no dispersion term, so can put a state that dispersion binds, as it does a large adsorbed molecule, far too high. The methods' agreement is therefore also counted without it. A value “on a cluster” is a hybrid's on the slab, corrected to the named method on a cluster that is cut from it, and so isn't independent of that hybrid's."}, {"for": ["with one As atom in the nearest like top site that isn't bonded to the site", "with one As atom just under the site", "with one Ga atom in the nearest like top site that isn't bonded to the site", "with one Ga atom just under the site", "with one Ge atom just under the site", "with one P atom in the nearest like top site that isn't bonded to the site", "with one P atom just under the site", "with one Sb atom in the nearest like top site that isn't bonded to the site", "with one Sb atom just under the site", "with one Sn atom in the nearest like top site that isn't bonded to the site", "with one Sn atom just under the site"], "about": "Plane-wave PAW DFT on slabs in the DFT code, with no zero-point terms. A learned potential proposed the structures, r²SCAN+rVV10 converged them, and any other method is a single point on those. This sort of step missed our check against measurements. Against 3 measured activation energies of hydrides' and HCl's sticking on Si(001) and Ge(001), with zero-point terms added and the lowest of our mechanisms for each, r²SCAN+rVV10 was off by 0.33 eV on average (98% of their mean size), and too low in each. On the same structures the error was 0.26 eV (77%) in HSE06-D3(BJ), 0.21 eV (62%) in rev-vdW-DF2, 0.19 eV (57%) in RPBE. An apparent activation energy of sticking is only a rough measure of the saddle's energy from the gas. RPBE has no dispersion term, so can put a state that dispersion binds, as it does a large adsorbed molecule, far too high. The methods' agreement is therefore also counted without it."}], "members": [{"member": "none", "r²SCAN+rVV10": -0.18, "HSE06-D3(BJ)": -0.39, "rev-vdW-DF2": -0.19, "RPBE": 0.43, "ωB97M-V on a cluster": -0.29}, {"member": "with one As atom in the nearest like top site that isn't bonded to the site", "r²SCAN+rVV10": -0.19, "HSE06-D3(BJ)": -0.4, "rev-vdW-DF2": -0.19, "RPBE": 0.42}, {"member": "with one As atom just under the site", "r²SCAN+rVV10": -0.12, "HSE06-D3(BJ)": -0.3, "rev-vdW-DF2": -0.11, "RPBE": 0.78}, {"member": "with one C atom in the nearest like top site that isn't bonded to the site", "r²SCAN+rVV10": -0.17, "HSE06-D3(BJ)": -0.36, "rev-vdW-DF2": -0.17, "RPBE": 0.41, "ωB97M-V on a cluster": -0.28}, {"member": "with one C atom just under the site", "r²SCAN+rVV10": -0.24, "HSE06-D3(BJ)": -0.5, "rev-vdW-DF2": -0.24, "RPBE": 0.46, "ωB97M-V on a cluster": -0.38}, {"member": "with one Ga atom in the nearest like top site that isn't bonded to the site", "r²SCAN+rVV10": -0.23, "HSE06-D3(BJ)": -0.43, "rev-vdW-DF2": -0.23, "RPBE": 0.41}, {"member": "with one Ga atom just under the site", "r²SCAN+rVV10": 0.12, "HSE06-D3(BJ)": 0.0, "rev-vdW-DF2": 0.06, "RPBE": 0.73}, {"member": "with one Ge atom in the nearest like top site that isn't bonded to the site", "r²SCAN+rVV10": -0.18, "HSE06-D3(BJ)": -0.39, "rev-vdW-DF2": -0.18, "RPBE": 0.43, "ωB97M-V on a cluster": -0.29}, {"member": "with one Ge atom just under the site", "r²SCAN+rVV10": -0.16, "HSE06-D3(BJ)": -0.36, "rev-vdW-DF2": -0.16, "RPBE": 0.44, "ωB97M-V": -0.26}, {"member": "with one P atom in the nearest like top site that isn't bonded to the site", "r²SCAN+rVV10": -0.2, "HSE06-D3(BJ)": -0.4, "rev-vdW-DF2": -0.2, "RPBE": 0.4}, {"member": "with one P atom just under the site", "note": "Its own record lists a doubt.", "r²SCAN+rVV10": -0.11, "HSE06-D3(BJ)": -0.3, "rev-vdW-DF2": -0.11, "RPBE": 0.8}, {"member": "with one Sb atom in the nearest like top site that isn't bonded to the site", "r²SCAN+rVV10": -0.21, "HSE06-D3(BJ)": -0.42, "rev-vdW-DF2": -0.21, "RPBE": 0.42}, {"member": "with one Sb atom just under the site", "note": "Its own record lists a doubt.", "r²SCAN+rVV10": -0.06, "HSE06-D3(BJ)": -0.28, "rev-vdW-DF2": -0.08, "RPBE": 0.6}, {"member": "with one Sn atom in the nearest like top site that isn't bonded to the site", "r²SCAN+rVV10": -0.2, "HSE06-D3(BJ)": -0.42, "rev-vdW-DF2": -0.2, "RPBE": 0.45}, {"member": "with one Sn atom just under the site", "r²SCAN+rVV10": -0.2, "HSE06-D3(BJ)": -0.4, "rev-vdW-DF2": -0.19, "RPBE": 0.44}], "agreement": {"margin": 0.03, "all methods but RPBE and ωB97M-V on a cluster": {"on_each_member's_sign": {"agree": 14, "disagree": 0, "too_close_to_tell": 1}, "on_each_pair's_order": {"agree": 63, "disagree": 0, "too_close_to_tell": 42}}, "all methods": {"on_each_member's_sign": {"agree": 0, "disagree": 14, "too_close_to_tell": 1}, "on_each_pair's_order": {"agree": 46, "disagree": 10, "too_close_to_tell": 49}}, "HSE06-D3(BJ) against r²SCAN+rVV10": {"on_each_member's_sign": {"agree": 14, "disagree": 0, "too_close_to_tell": 1}, "on_each_pair's_order": {"agree": 64, "disagree": 0, "too_close_to_tell": 41}, "mean_difference": -0.201, "mean_absolute_difference_as_percent_of_the_mean_size": 117.5, "mean_absolute_difference_in_changes_between_members_as_percent_of_their_mean_size": 33.2}, "rev-vdW-DF2 against r²SCAN+rVV10": {"on_each_member's_sign": {"agree": 15, "disagree": 0}, "on_each_pair's_order": {"agree": 64, "disagree": 0, "too_close_to_tell": 41}, "mean_difference": -0.00467, "mean_absolute_difference_as_percent_of_the_mean_size": 4.3, "mean_absolute_difference_in_changes_between_members_as_percent_of_their_mean_size": 15.8}, "RPBE against r²SCAN+rVV10": {"on_each_member's_sign": {"agree": 1, "disagree": 14}, "on_each_pair's_order": {"agree": 46, "disagree": 7, "too_close_to_tell": 52}, "mean_difference": 0.663, "mean_absolute_difference_as_percent_of_the_mean_size": 387.2, "mean_absolute_difference_in_changes_between_members_as_percent_of_their_mean_size": 110.3}, "ωB97M-V on a cluster against r²SCAN+rVV10": {"on_each_member's_sign": {"agree": 4, "disagree": 0}, "on_each_pair's_order": {"agree": 3, "disagree": 0, "too_close_to_tell": 3}, "mean_difference": -0.117, "mean_absolute_difference_as_percent_of_the_mean_size": 61.0, "mean_absolute_difference_in_changes_between_members_as_percent_of_their_mean_size": 42.9}}}, {"quantity": "the adsorption energy, in eV", "methods_and_checks": [{"for": ["none", "with one C atom in the nearest like top site that isn't bonded to the site", "with one C atom just under the site", "with one Ge atom in the nearest like top site that isn't bonded to the site"], "about": "Plane-wave PAW DFT on slabs in the DFT code, with no zero-point terms. A learned potential proposed the structures, r²SCAN+rVV10 converged them, and any other method is a single point on those. This sort of step missed our check against measurements. Against 3 measured activation energies of hydrides' and HCl's sticking on Si(001) and Ge(001), with zero-point terms added and the lowest of our mechanisms for each, r²SCAN+rVV10 was off by 0.33 eV on average (98% of their mean size), and too low in each. On the same structures the error was 0.26 eV (77%) in HSE06-D3(BJ), 0.21 eV (62%) in rev-vdW-DF2, 0.19 eV (57%) in RPBE. An apparent activation energy of sticking is only a rough measure of the saddle's energy from the gas. RPBE has no dispersion term, so can put a state that dispersion binds, as it does a large adsorbed molecule, far too high. The methods' agreement is therefore also counted without it. A value “on a cluster” is a hybrid's on the slab, corrected to the named method on a cluster that is cut from it, and so isn't independent of that hybrid's."}, {"for": ["with one As atom in the nearest like top site that isn't bonded to the site", "with one As atom just under the site", "with one Ga atom in the nearest like top site that isn't bonded to the site", "with one Ga atom just under the site", "with one Ge atom just under the site", "with one P atom in the nearest like top site that isn't bonded to the site", "with one P atom just under the site", "with one Sb atom in the nearest like top site that isn't bonded to the site", "with one Sb atom just under the site", "with one Sn atom in the nearest like top site that isn't bonded to the site", "with one Sn atom just under the site"], "about": "Plane-wave PAW DFT on slabs in the DFT code, with no zero-point terms. A learned potential proposed the structures, r²SCAN+rVV10 converged them, and any other method is a single point on those. This sort of step missed our check against measurements. Against 3 measured activation energies of hydrides' and HCl's sticking on Si(001) and Ge(001), with zero-point terms added and the lowest of our mechanisms for each, r²SCAN+rVV10 was off by 0.33 eV on average (98% of their mean size), and too low in each. On the same structures the error was 0.26 eV (77%) in HSE06-D3(BJ), 0.21 eV (62%) in rev-vdW-DF2, 0.19 eV (57%) in RPBE. An apparent activation energy of sticking is only a rough measure of the saddle's energy from the gas. RPBE has no dispersion term, so can put a state that dispersion binds, as it does a large adsorbed molecule, far too high. The methods' agreement is therefore also counted without it."}], "members": [{"member": "none", "r²SCAN+rVV10": -0.36, "HSE06-D3(BJ)": -0.52, "rev-vdW-DF2": -0.38, "RPBE": 0.15, "ωB97M-V on a cluster": -0.5}, {"member": "with one As atom in the nearest like top site that isn't bonded to the site", "r²SCAN+rVV10": -0.38, "HSE06-D3(BJ)": -0.54, "rev-vdW-DF2": -0.39, "RPBE": 0.12}, {"member": "with one As atom just under the site", "r²SCAN+rVV10": -0.38, "HSE06-D3(BJ)": -0.57, "rev-vdW-DF2": -0.39, "RPBE": 0.27}, {"member": "with one C atom in the nearest like top site that isn't bonded to the site", "r²SCAN+rVV10": -0.43, "HSE06-D3(BJ)": -0.61, "rev-vdW-DF2": -0.44, "RPBE": 0.27, "ωB97M-V on a cluster": -0.58}, {"member": "with one C atom just under the site", "r²SCAN+rVV10": -0.4, "HSE06-D3(BJ)": -0.59, "rev-vdW-DF2": -0.42, "RPBE": 0.21, "ωB97M-V on a cluster": -0.56}, {"member": "with one Ga atom in the nearest like top site that isn't bonded to the site", "r²SCAN+rVV10": -0.48, "HSE06-D3(BJ)": -0.64, "rev-vdW-DF2": -0.46, "RPBE": 0.17}, {"member": "with one Ga atom just under the site", "r²SCAN+rVV10": -0.36, "HSE06-D3(BJ)": -0.55, "rev-vdW-DF2": -0.37, "RPBE": 0.27}, {"member": "with one Ge atom in the nearest like top site that isn't bonded to the site", "r²SCAN+rVV10": -0.37, "HSE06-D3(BJ)": -0.53, "rev-vdW-DF2": -0.38, "RPBE": 0.14, "ωB97M-V on a cluster": -0.5}, {"member": "with one Ge atom just under the site", "r²SCAN+rVV10": -0.33, "HSE06-D3(BJ)": -0.49, "rev-vdW-DF2": -0.35, "RPBE": 0.17, "ωB97M-V": -0.45}, {"member": "with one P atom in the nearest like top site that isn't bonded to the site", "r²SCAN+rVV10": -0.38, "HSE06-D3(BJ)": -0.54, "rev-vdW-DF2": -0.39, "RPBE": 0.12}, {"member": "with one P atom just under the site", "note": "Its own record lists a doubt.", "r²SCAN+rVV10": -0.38, "HSE06-D3(BJ)": -0.57, "rev-vdW-DF2": -0.39, "RPBE": 0.27}, {"member": "with one Sb atom in the nearest like top site that isn't bonded to the site", "r²SCAN+rVV10": -0.39, "HSE06-D3(BJ)": -0.55, "rev-vdW-DF2": -0.4, "RPBE": 0.13}, {"member": "with one Sb atom just under the site", "note": "Its own record lists a doubt.", "r²SCAN+rVV10": -0.37, "HSE06-D3(BJ)": -0.57, "rev-vdW-DF2": -0.39, "RPBE": 0.26}, {"member": "with one Sn atom in the nearest like top site that isn't bonded to the site", "r²SCAN+rVV10": -0.37, "HSE06-D3(BJ)": -0.54, "rev-vdW-DF2": -0.38, "RPBE": 0.15}, {"member": "with one Sn atom just under the site", "r²SCAN+rVV10": -0.38, "HSE06-D3(BJ)": -0.55, "rev-vdW-DF2": -0.39, "RPBE": 0.16}], "agreement": {"margin": 0.03, "all methods but RPBE and ωB97M-V on a cluster": {"on_each_member's_sign": {"agree": 15, "disagree": 0}, "on_each_pair's_order": {"agree": 35, "disagree": 0, "too_close_to_tell": 70}}, "all methods": {"on_each_member's_sign": {"agree": 0, "disagree": 15}, "on_each_pair's_order": {"agree": 9, "disagree": 29, "too_close_to_tell": 67}}, "HSE06-D3(BJ) against r²SCAN+rVV10": {"on_each_member's_sign": {"agree": 15, "disagree": 0}, "on_each_pair's_order": {"agree": 37, "disagree": 0, "too_close_to_tell": 68}, "mean_difference": -0.173, "mean_absolute_difference_as_percent_of_the_mean_size": 45.1, "mean_absolute_difference_in_changes_between_members_as_percent_of_their_mean_size": 48.3}, "rev-vdW-DF2 against r²SCAN+rVV10": {"on_each_member's_sign": {"agree": 15, "disagree": 0}, "on_each_pair's_order": {"agree": 35, "disagree": 0, "too_close_to_tell": 70}, "mean_difference": -0.0107, "mean_absolute_difference_as_percent_of_the_mean_size": 3.5, "mean_absolute_difference_in_changes_between_members_as_percent_of_their_mean_size": 23.9}, "RPBE against r²SCAN+rVV10": {"on_each_member's_sign": {"agree": 0, "disagree": 15}, "on_each_pair's_order": {"agree": 10, "disagree": 16, "too_close_to_tell": 79}, "mean_difference": 0.575, "mean_absolute_difference_as_percent_of_the_mean_size": 149.7, "mean_absolute_difference_in_changes_between_members_as_percent_of_their_mean_size": 237.8}, "ωB97M-V on a cluster against r²SCAN+rVV10": {"on_each_member's_sign": {"agree": 4, "disagree": 0}, "on_each_pair's_order": {"agree": 3, "disagree": 0, "too_close_to_tell": 3}, "mean_difference": -0.145, "mean_absolute_difference_as_percent_of_the_mean_size": 37.2, "mean_absolute_difference_in_changes_between_members_as_percent_of_their_mean_size": 41.7}}}, {"quantity": "the reaction energy, in eV", "methods_and_checks": [{"for": ["none", "with one C atom in the nearest like top site that isn't bonded to the site", "with one C atom just under the site", "with one Ge atom in the nearest like top site that isn't bonded to the site"], "about": "Plane-wave PAW DFT on slabs in the DFT code, with no zero-point terms. A learned potential proposed the structures, r²SCAN+rVV10 converged them, and any other method is a single point on those. This sort of step missed our check against measurements. Against 3 measured activation energies of hydrides' and HCl's sticking on Si(001) and Ge(001), with zero-point terms added and the lowest of our mechanisms for each, r²SCAN+rVV10 was off by 0.33 eV on average (98% of their mean size), and too low in each. On the same structures the error was 0.26 eV (77%) in HSE06-D3(BJ), 0.21 eV (62%) in rev-vdW-DF2, 0.19 eV (57%) in RPBE. An apparent activation energy of sticking is only a rough measure of the saddle's energy from the gas. RPBE has no dispersion term, so can put a state that dispersion binds, as it does a large adsorbed molecule, far too high. The methods' agreement is therefore also counted without it. A value “on a cluster” is a hybrid's on the slab, corrected to the named method on a cluster that is cut from it, and so isn't independent of that hybrid's."}, {"for": ["with one As atom in the nearest like top site that isn't bonded to the site", "with one As atom just under the site", "with one Ga atom in the nearest like top site that isn't bonded to the site", "with one Ga atom just under the site", "with one Ge atom just under the site", "with one P atom in the nearest like top site that isn't bonded to the site", "with one P atom just under the site", "with one Sb atom in the nearest like top site that isn't bonded to the site", "with one Sb atom just under the site", "with one Sn atom in the nearest like top site that isn't bonded to the site", "with one Sn atom just under the site"], "about": "Plane-wave PAW DFT on slabs in the DFT code, with no zero-point terms. A learned potential proposed the structures, r²SCAN+rVV10 converged them, and any other method is a single point on those. This sort of step missed our check against measurements. Against 3 measured activation energies of hydrides' and HCl's sticking on Si(001) and Ge(001), with zero-point terms added and the lowest of our mechanisms for each, r²SCAN+rVV10 was off by 0.33 eV on average (98% of their mean size), and too low in each. On the same structures the error was 0.26 eV (77%) in HSE06-D3(BJ), 0.21 eV (62%) in rev-vdW-DF2, 0.19 eV (57%) in RPBE. An apparent activation energy of sticking is only a rough measure of the saddle's energy from the gas. RPBE has no dispersion term, so can put a state that dispersion binds, as it does a large adsorbed molecule, far too high. The methods' agreement is therefore also counted without it."}], "members": [{"member": "none", "r²SCAN+rVV10": -2.49, "HSE06-D3(BJ)": -2.73, "rev-vdW-DF2": -2.35, "RPBE": -1.51}, {"member": "with one As atom in the nearest like top site that isn't bonded to the site", "note": "In RPBE another of its products lies lower.", "r²SCAN+rVV10": -2.5, "HSE06-D3(BJ)": -2.73, "rev-vdW-DF2": -2.35, "RPBE": -1.52}, {"member": "with one As atom just under the site", "r²SCAN+rVV10": -1.58, "HSE06-D3(BJ)": -1.74, "rev-vdW-DF2": -1.54, "RPBE": -0.74}, {"member": "with one C atom in the nearest like top site that isn't bonded to the site", "r²SCAN+rVV10": -2.53, "HSE06-D3(BJ)": -2.75, "rev-vdW-DF2": -2.39, "RPBE": -1.62}, {"member": "with one C atom just under the site", "r²SCAN+rVV10": -2.61, "HSE06-D3(BJ)": -2.86, "rev-vdW-DF2": -2.44, "RPBE": -1.61, "ωB97M-V on a cluster": -2.75}, {"member": "with one Ga atom in the nearest like top site that isn't bonded to the site", "r²SCAN+rVV10": -2.57, "HSE06-D3(BJ)": -2.78, "rev-vdW-DF2": -2.41, "RPBE": -1.71}, {"member": "with one Ga atom just under the site", "r²SCAN+rVV10": -1.77, "HSE06-D3(BJ)": -1.9, "rev-vdW-DF2": -1.77, "RPBE": -1.08}, {"member": "with one Ge atom in the nearest like top site that isn't bonded to the site", "r²SCAN+rVV10": -2.49, "HSE06-D3(BJ)": -2.72, "rev-vdW-DF2": -2.34, "RPBE": -1.5}, {"member": "with one Ge atom just under the site", "r²SCAN+rVV10": -2.47, "HSE06-D3(BJ)": -2.69, "rev-vdW-DF2": -2.31, "RPBE": -1.58, "ωB97M-V": -2.62}, {"member": "with one P atom in the nearest like top site that isn't bonded to the site", "r²SCAN+rVV10": -2.5, "HSE06-D3(BJ)": -2.74, "rev-vdW-DF2": -2.36, "RPBE": -1.53}, {"member": "with one P atom just under the site", "note": "Its own record lists a doubt. The program warned of one of its states in HSE06-D3(BJ).", "r²SCAN+rVV10": -1.59, "HSE06-D3(BJ)": -1.82, "rev-vdW-DF2": -1.53, "RPBE": -0.6}, {"member": "with one Sb atom in the nearest like top site that isn't bonded to the site", "r²SCAN+rVV10": -2.49, "HSE06-D3(BJ)": -2.73, "rev-vdW-DF2": -2.35, "RPBE": -1.51}, {"member": "with one Sb atom just under the site", "note": "Its own record lists a doubt.", "r²SCAN+rVV10": -1.51, "HSE06-D3(BJ)": -1.62, "rev-vdW-DF2": -1.48, "RPBE": -0.7}, {"member": "with one Sn atom in the nearest like top site that isn't bonded to the site", "r²SCAN+rVV10": -2.44, "HSE06-D3(BJ)": -2.66, "rev-vdW-DF2": -2.28, "RPBE": -1.57}, {"member": "with one Sn atom just under the site", "r²SCAN+rVV10": -2.42, "HSE06-D3(BJ)": -2.62, "rev-vdW-DF2": -2.25, "RPBE": -1.57}], "agreement": {"margin": 0.03, "all methods but RPBE and ωB97M-V on a cluster": {"on_each_member's_sign": {"agree": 15, "disagree": 0}, "on_each_pair's_order": {"agree": 80, "disagree": 0, "too_close_to_tell": 25}}, "all methods": {"on_each_member's_sign": {"agree": 15, "disagree": 0}, "on_each_pair's_order": {"agree": 66, "disagree": 17, "too_close_to_tell": 22}}, "HSE06-D3(BJ) against r²SCAN+rVV10": {"on_each_member's_sign": {"agree": 15, "disagree": 0}, "on_each_pair's_order": {"agree": 81, "disagree": 0, "too_close_to_tell": 24}, "mean_difference": -0.209, "mean_absolute_difference_as_percent_of_the_mean_size": 9.2, "mean_absolute_difference_in_changes_between_members_as_percent_of_their_mean_size": 10.6}, "rev-vdW-DF2 against r²SCAN+rVV10": {"on_each_member's_sign": {"agree": 15, "disagree": 0}, "on_each_pair's_order": {"agree": 83, "disagree": 0, "too_close_to_tell": 22}, "mean_difference": 0.121, "mean_absolute_difference_as_percent_of_the_mean_size": 5.3, "mean_absolute_difference_in_changes_between_members_as_percent_of_their_mean_size": 14.4}, "RPBE against r²SCAN+rVV10": {"on_each_member's_sign": {"agree": 15, "disagree": 0}, "on_each_pair's_order": {"agree": 70, "disagree": 12, "too_close_to_tell": 23}, "mean_difference": 0.907, "mean_absolute_difference_as_percent_of_the_mean_size": 40.1, "mean_absolute_difference_in_changes_between_members_as_percent_of_their_mean_size": 24.0}}}]}